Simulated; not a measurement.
{"formula": "PbSnH2Cl8", "space_group": "C2/m", "property": "band gap", "method": {"name": "HSE06, without phonons or spin–orbit coupling, but for the values that name the coupling", "program": "dft", "known_error": "In our tests on 31 oxides and halides of Zn, Cd, Ga, In, Ge, Sn or Sb, HSE06's gap was nearly always narrower than the measured one, by 0.55 eV on average."}, "notes": ["HSE06's band edges were sought on its k-mesh, at points where the ground state's bands lie at or near their edges, and where its own levels pointed to a narrower gap. So a place that symmetry doesn't fix is usually taken from those bands, and is only rough.", "The change that spin–orbit coupling makes to the gap is from HSE06 made self-consistent with it.", "In our tests on five halides of Tl or Pb, HSE06's gap with the coupling was 0.4 to 1.0 eV narrower than the measured one.", "Coordinates of k are in the reciprocal axes of the conventional cell."], "values": {"band_gap_eV": 3.97, "gap_type": "indirect", "valence_top_at": "near k = (0.02, 0.4, −0.5)", "conduction_bottom_at": "near k = (0.67, 0, 0)", "least_direct_gap_eV": 4.08, "least_direct_gap_at": "zone-boundary point k = (0, 0, 0.5)", "band_gap_with_spin_orbit_eV": 3.92, "least_direct_gap_with_spin_orbit_eV": 4.04}, "structure": {"cell": {"a": 10.275, "b": 7.369, "c": 7.973, "beta": 95.19}, "sites": [["Pb", "2a", 0, 0, 0], ["Sn", "2c", 0, 0, 0.5], ["H", "4i", 0.268, 0, 0.7879], ["Cl", "4i", 0.235, 0, 0.5299], ["Cl", "4i", 0.2885, 0, 0.9561], ["Cl", "8j", 0.0008, 0.2405, 0.7174]], "relaxed_in": "r²SCAN+rVV10", "starting_structure": "a calculated one from the Alexandria database"}, "ground_state": {"method": "r²SCAN+rVV10", "program": "dft", "energy_above_hull_meV_per_atom": 18, "band_gap_eV": 3.24, "band_gap_with_spin_orbit_eV": 3.21, "magnetic_order": "none"}, "notes_on_the_results": {"notes": ["The remaining notes are on the crystal's structure and ground state.", "The crystal's relaxation began in space group P-1 with 12 atoms in the primitive cell, and ended within 0.03 Å of the higher symmetry of space group C2/m."]}, "run_times": {"this_property": ["HSE06 single point with band energies, 2 runs (12 atoms): 5 s (18 k-points, bands at 3 k-points) and 27 s (3×3×3 k-mesh, bands at 10 k-points) on 16 vCPUs.", "HSE06+SOC single point with band energies (12 atoms, 18 k-points, bands at 3 k-points): 34 s on 16 vCPUs (AMD EPYC).", "Together these used 18 vCPU-minutes."]}}